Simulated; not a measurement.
{"formula": "Cu2CdSiTe4", "space_group": "I-42m", "property": "point defect", "of": {"defect": "Te vacancy"}, "method": {"name": "r²SCAN+rVV10 supercell at one k-point, searched from several starting structures in PBEsol, corrected for its size, and set against HSE06's band edges", "program": "VASP 6.6.1, with our DFT code for the band edges and the permittivity, and pydefect 0.10.1 for the correction", "known_error": "Seven anion vacancies' levels were 0.6 eV from measured ones on average; formation energies were 0.5 eV off for Schottky and Frenkel pairs, nearly all in halides, and a like calculation of neutral oxygen vacancies was 0.8 eV off."}, "notes": ["Charges from +2 to −2 were calculated, in a supercell of 48 atoms whose images lie 11.3 Å apart. There, at one mean-value k-point, away from Γ, VASP relaxed 14 defect structures with PBEsol, and then, with r²SCAN+rVV10, the best at each charge that the defect held. A relaxation stops, often at its first step in the second functional, once it is predicted to gain under 4 meV more in the first or 8 meV in the second, and that gain is counted. One that runs out of steps may have up to 50 meV left. The size correction (after Kumagai and Oba) uses a static permittivity of 12.4 to 12.6 by axis.", "The remaining notes are on the crystal's structure and ground state.", "r²SCAN+rVV10 puts Cu's and Ag's filled d levels too high, so such a compound's gap is typically 0.6 to 1.1 eV too narrow, and can close.", "With spin–orbit coupling a gap in r²SCAN+rVV10 is usually too narrow, so it needn't be nearer the real one than the gap without."], "caution": "Some of these results are doubtful; see the notes after them.", "structure": {"cell": {"a": 6.116, "c": 11.785}, "sites": [["Cu", "4d", 0, 0.5, 0.25], ["Cd", "2a", 0, 0, 0], ["Si", "2b", 0, 0, 0.5], ["Te", "8i", 0.2299, 0.2299, 0.3652]], "relaxed_in": "r²SCAN+rVV10", "starting_structure": "a calculated one from the Materials Project"}, "values": {"host_band_gap_eV": 1.29, "stable_charges": null, "transition_levels": [{"charges": "0/-1", "above_valence_band_eV": null, "below_conduction_band_eV": null}, {"charges": "-1/-2", "above_valence_band_eV": null, "below_conduction_band_eV": null}], "formation_energy_with_fermi_level_at_valence_band_top_eV": {"0": 2.41, "-1": 3.06, "-2": 4.15}, "formation_energy_with_fermi_level_in_mid_gap_eV": 2.41, "growth_for_these_energies": {"favours_the_defect": "most", "chemical_potentials_from_elements_at_0_K_eV": {"Te": -0.15}, "in_equilibrium_with": ["the phases into which the crystal would decompose, in its place", "solid CdTe from the Materials Project", "solid Cu₄Si from our own calculations", "solid Si₂Te₃ from our own calculations"]}, "unpaired_electrons": {"0": 0, "-1": 1, "-2": 0}}, "ground_state": {"method": "r²SCAN+rVV10", "program": "our DFT code", "energy_above_hull_meV_per_atom": 8, "magnetic_order": "none"}, "notes_on_the_results": {"notes": ["Aligned by the mean electrostatic potential, HSE06's valence-band top lies 0.43 eV below r²SCAN+rVV10's, and its conduction-band bottom 0.12 eV above r²SCAN+rVV10's, whose gap is 0.75 eV with the supercell's settings. These values leave out spin–orbit coupling, which narrows the ground state's gap by 0.17 eV. Unless it is said below, a deep level stays put while those edges move, so its depth changes by that edge's shift.", "It isn't known whether the defect can turn positive.", "At a charge of 0, its nearest Si (at first 2.55 Å away) moves about 0.5 Å inwards, its 2 nearest Cu (at first 2.56 Å away) move about 0.6 Å outwards, and its nearest Cd (at first 2.83 Å away) moves about 0.25 Å outwards. At a charge of −1, with one unpaired electron and 46% of the atoms' spin on one Cd, one Si, two Te and one Cu, one Cd atom nearby moves 2.9 Å, into the empty site, and then has 2 Cu at 2.68 Å and 1 Si at 2.70 Å. At a charge of −2, one Cd atom nearby moves 2.9 Å, into the empty site, and then has 2 Cu at 2.63 Å and 1 Si at 2.70 Å.", "At a charge of +2 it or the atoms near it can rearrange, but the best such structure that was found seems to miss being stable by 0.79 eV (which isn't settled) where it comes nearest: its nearest Si (at first 2.55 Å away) moves about 0.35 Å outwards, its 2 nearest Cu (at first 2.56 Å away) move about 0.65 Å outwards, and its nearest Cd (at first 2.83 Å away) moves about 0.55 Å outwards.", "These energies put the crystal 8 meV per atom above its competing phases of other formulas, which is within the functional's error, so it is taken as level with them, which narrows the chemical potentials' range or fixes them.", "The following capture's numbers are only for information, and aren't settled, since its level isn't. At a charge of 0 the defect can capture an electron from the conduction-band bottom, which frees 0.65 eV. The energy that the atoms then give to phonons is uncertain, since before they move the captured carrier may lie partly in a band, so it isn't given, and nor is what follows from it. Any error in HSE06's gap passes into these energies.", "This method gives each carrier all of its band edge's move from r²SCAN to HSE06, or none of it, though a carrier may really take a part. Carriers that several atoms near the defect share are given none, which may leave the calculated state too low at a charge of −1. Carriers in a wide orbital are given all of it, which raises the calculated state by 0.9 eV at a charge of +2 and 0.4 eV at +1, and may be too much. So the energy at a charge of +2 or +1 turns on that, and isn't settled. That leaves the list of stable charges and the levels (0/−1) and (−1/−2) unsettled.", "The charge +1 would be stable if its energy weren't taken to move with the valence-band top from r²SCAN to HSE06. In our runs HSE06 gave about two thirds of such defects a positive charge, so any level near that band may be wrong, and +1 may be stable.", "These numbers aren't settled, and are only for information. The charges that came out stable are 0, −1 and −2. With the Fermi level at the valence-band top, the formation energy came out at 3.20 eV at a charge of +2 and 2.70 eV at +1. Counted from the valence-band top, the runs put the level (0/−1) at 0.65 eV and the level (−1/−2) at 1.10 eV.", "At a charge of −1 and −2 it has in effect become Cd on Te's site beside a vacancy of Cd. No barrier to that change was calculated, so a plain vacancy may persist, with other levels. Only the nearest neighbours are listed, so longer bonds may be left out."]}, "run_times": {"this_property": ["Our DFT code, r²SCAN single point, 2 runs (8 atoms): 11 s (75 k-points) and 17 s (200 k-points) on 4 vCPUs (Intel Xeon).", "Our DFT code, r²SCAN single point with band energies, 3 runs (8 atoms, 5×5×5 k-mesh): from 7 s (bands at 4 k-points) to 17 s (bands at 70 k-points) on 4 vCPUs (AMD EPYC), summing to 32 s.", "Our DFT code, HSE06 single point with band energies (8 atoms, 75 k-points, bands at 3 k-points): 75 s on 16 vCPUs (Intel Xeon).", "Our DFT code, r²SCAN DFPT Γ-point phonons, permittivity and Born charges with their ground state (8 atoms, 200 k-points, further k-points of its own for the field's response): 4.3 min on 4 vCPUs (Intel Xeon 6975P-C).", "pydefect, finite-size charge corrections, 16 runs: 2 to 3 s each on 4 vCPUs, summing to 35 s.", "Its runs, timed or not, include those on the perfect crystal, and any on an element, but not those behind its hull of competing phases."]}}